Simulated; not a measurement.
{"formula": "Sr2CdSnCl8", "space_group": "P2/m", "property": "band gap", "method": {"name": "HSE06, without phonons or spin–orbit coupling, but for the values that name the coupling", "program": "dft"}, "notes": ["The change that spin–orbit coupling makes to the gap is from HSE06 made self-consistent with it.", "Coordinates of k are in the reciprocal axes of the conventional cell."], "values": {"band_gap_eV": 4.13, "gap_type": "indirect", "valence_top_at": "zone-boundary point k = (0.5, 0.5, 0)", "conduction_bottom_at": "zone-boundary point k = (0.5, 0, 0)", "least_direct_gap_eV": 4.33, "least_direct_gap_at": "zone-boundary point k = (0.5, 0, 0)", "band_gap_with_spin_orbit_eV": 4.07, "least_direct_gap_with_spin_orbit_eV": 4.27}, "structure": {"cell": {"a": 6.34, "b": 8.587, "c": 6.481, "beta": 90.55}, "sites": [["Sr", "2i", 0, 0.2434, 0], ["Cd", "1g", 0.5, 0, 0.5], ["Sn", "1h", 0.5, 0.5, 0.5], ["Cl", "2m", 0.2616, 0, 0.165], ["Cl", "2n", 0.2497, 0.5, 0.1426], ["Cl", "4o", 0.2678, 0.2336, 0.641]], "relaxed_in": "r²SCAN+rVV10", "starting_structure": "a calculated one from the Alexandria database"}, "ground_state": {"method": "r²SCAN+rVV10", "program": "dft", "energy_above_hull_meV_per_atom": 75, "band_gap_eV": 3.49, "band_gap_with_spin_orbit_eV": 3.44, "magnetic_order": "none"}, "notes_on_the_results": {"on_the_method": {"known_error": "In our tests on ten ionic halides to which it gave 4 to 6 eV, HSE06 was 1.1 to 2.6 eV narrower than the measured band gap."}}, "run_times": {"this_property": ["HSE06 single point with band energies, 2 runs (12 atoms): 13 s (12 k-points, bands at 2 k-points) and 22 s (16 k-points, bands at 5 k-points) on 16 vCPUs (Intel Xeon).", "HSE06+SOC single point with band energies (12 atoms, 12 k-points, bands at 2 k-points): 78 s on 16 vCPUs (Intel Xeon).", "Together these used 30 vCPU-minutes."]}}